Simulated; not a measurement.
{"material": "amorphous Ti₀.₇Nd₀.₃O₁.₈₅ on GaN", "family": "amorphous insulators on GaN and silicon carbide", "design": {"channel": "GaN", "host": "Ti", "guest": "Nd", "share": 0.3, "nitrogen": 0}, "what": "one periodic stack of amorphous Ti₀.₇Nd₀.₃O₁.₈₅ and GaN(0001), with two interfaces", "formula": "Ga120Nd12Ti28H18N120O83", "method": "Quenched from the melt with the learned potential PET-MAD, and partly relaxed in r²SCAN (our DFT code) with the channel's inner planes held. The barriers use this stack's line-up, HSE06 edges for the channel, and dielectric-dependent PBE0 edges for the vibrating glass. The channel is two mirrored halves, whose backs are capped with hydrogen and face each other across a gap.", "check_against_measurements": {"summary": "Barriers for holes were compared with 18 photoemission values from three groups, mostly of simple oxides on GaN. A change of insulator within one group's values was 0.63 eV off, against 1.03 eV for predicting no change, but among the metal oxides alone it was hardly better than predicting no change. Barriers for electrons failed the same check (1.6 eV off, no better than no change), and oxynitrides, the interface's own dipole and the other properties are unchecked.", "properties": {"barrier for holes": {"bar": "missed, with an error in a change of 0.63 eV, where 0.5 was allowed and predicting no change gives 1.03", "least_change_taken_as_resolved": "0.65 eV"}}, "failed": {"barrier for electrons": "an error in a change of 1.63 eV, against a bar of 0.50 and 1.60 for predicting no change"}}, "known_limit": "Against 12 measured cases on GaN and SiC, ten of this method's conduction edges were within about 0.8 eV, as often high as low. MgO's was about 3 eV too low, and that of an oxide of Al and Ti 1.5 eV too high. So a change in the barrier for electrons between insulators was no better than predicting none. Where our DFT code holds a lanthanide's 4f shell in the core, it uses pslibrary's PAW files with an added f projector. That projector was set by agreement with VASP, so a repeat in VASP isn't wholly independent.", "caveats": ["The learned potential treated Nd as La. DFT has Nd with its 4f shell in the core, so the edges leave out any 4f levels.", "By our own rule, a cell is partly crystallised if its cations' strongest Bragg peak is over half a perfect crystal's. Glassy ones have 0.15 to 0.4 of it, and some lie between.", "The hybrid's gaps of these glasses can miss those of real films by about 2 eV either way. Silica's is 9.9 eV against a measured 8.9 (Afanas'ev and Stesmans, 2000), and MgO's barriers on GaN are 2.3 eV for holes and 0.1 for electrons, against a measured 1.2 and 2.8 (Supardan and colleagues, 2019)."], "against_photoemission": "This very pair wasn't compared. In the check's TiO₂ on GaN, the insulator's conduction edge over the channel's valence edge is 0.53 eV above one group's measured value, and the barrier for holes is 0.34 eV above one group's measured value. This design may miss by another amount.", "quench_ps": 13.8, "partly_crystallised": false, "strongest_bragg_peak_of_the_cations": 0.306, "barriers_ev": {"electrons": 1.601, "holes": 0.207}, "r2scan_gap_at_one_k_point_ev": 1.974, "largest_force_left_ev_angstrom": 0.08, "structure_from_learned_potential": {"lattice_angstrom": [[9.567, 5.524, 0.0], [-9.567, 5.524, 0.0], [0.0, 0.0, 46.989]], "sites_fractional": [["Ga", 0.0025, 0.4993, 0.5965], ["Ga", 0.1667, 0.8315, 0.5963], ["Ga", 0.9973, 0.0016, 0.5992], ["Ga", 0.1685, 0.3349, 0.5974], ["Ga", 0.3354, 0.6686, 0.5964], ["Ga", 0.3322, 0.162, 0.5982], ["Ga", 0.5008, 0.5063, 0.5973], ["Ga", 0.666, 0.8346, 0.5959], ["Ga", 0.4989, 0.9969, 0.5965], ["Ga", 0.6672, 0.3348, 0.5903], ["Ga", 0.831, 0.6685, 0.5976], ["Ga", 0.8363, 0.1681, 0.5972], ["N", 0.1667, 0.666, 0.583], ["N", 0.3337, 0.9992, 0.5829], ["N", 0.1678, 0.1662, 0.5847], ["N", 0.3331, 0.5, 0.5829], ["N", 0.5007, 0.8343, 0.5822], ["N", 0.4982, 0.334, 0.5849], ["N", 0.6672, 0.6684, 0.5825], ["N", 0.8331, 0.0013, 0.5831], ["N", 0.6667, 0.1667, 0.5839], ["N", 0.8348, 0.5024, 0.5836], ["N", 0.9996, 0.8348, 0.5848], ["N", 0.0015, 0.3328, 0.5829], ["Ga", 0.1672, 0.6668, 0.5416], ["Ga", 0.3333, 0.9998, 0.5417], ["Ga", 0.1663, 0.1663, 0.5426], ["Ga", 0.3329, 0.4999, 0.5418], ["Ga", 0.5001, 0.833, 0.5413], ["Ga", 0.4976, 0.3334, 0.5416], ["Ga", 0.6667, 0.6671, 0.5416], ["Ga", 0.8337, 1.0, 0.5419], ["Ga", 0.6669, 0.1648, 0.5412], ["Ga", 0.8354, 0.5023, 0.5412], ["Ga", 1.0, 0.8342, 0.5425], ["Ga", 0.0006, 0.3331, 0.5417], ["N", 0.0, 0.5, 0.5282], ["N", 0.1667, 0.8333, 0.5282], ["N", 0.0, 0.0, 0.5282], ["N", 0.1667, 0.3333, 0.5282], ["N", 0.3333, 0.6667, 0.5282], ["N", 0.3333, 0.1667, 0.5282], ["N", 0.5, 0.5, 0.5282], ["N", 0.6667, 0.8333, 0.5282], ["N", 0.5, 0.0, 0.5282], ["N", 0.6667, 0.3333, 0.5282], ["N", 0.8333, 0.6667, 0.5282], ["N", 0.8333, 0.1667, 0.5282], ["Ga", 0.0, 0.5, 0.4866], ["Ga", 0.1667, 0.8333, 0.4866], ["Ga", 0.0, 0.0, 0.4866], ["Ga", 0.1667, 0.3333, 0.4866], ["Ga", 0.3333, 0.6667, 0.4866], ["Ga", 0.3333, 0.1667, 0.4866], ["Ga", 0.5, 0.5, 0.4866], ["Ga", 0.6667, 0.8333, 0.4866], ["Ga", 0.5, 0.0, 0.4866], ["Ga", 0.6667, 0.3333, 0.4866], ["Ga", 0.8333, 0.6667, 0.4866], ["Ga", 0.8333, 0.1667, 0.4866], ["N", 0.1667, 0.6667, 0.4729], ["N", 0.3333, 1.0, 0.4729], ["N", 0.1667, 0.1667, 0.4729], ["N", 0.3333, 0.5, 0.4729], ["N", 0.5, 0.8333, 0.4729], ["N", 0.5, 0.3333, 0.4729], ["N", 0.6667, 0.6667, 0.4729], ["N", 0.8333, 1.0, 0.4729], ["N", 0.6667, 0.1667, 0.4729], ["N", 0.8333, 0.5, 0.4729], ["N", 0.0, 0.8333, 0.4729], ["N", 1.0, 0.3333, 0.4729], ["Ga", 0.1667, 0.6667, 0.4313], ["Ga", 0.3333, 1.0, 0.4313], ["Ga", 0.1667, 0.1667, 0.4313], ["Ga", 0.3333, 0.5, 0.4313], ["Ga", 0.5, 0.8333, 0.4313], ["Ga", 0.5, 0.3333, 0.4313], ["Ga", 0.6667, 0.6667, 0.4313], ["Ga", 0.8333, 1.0, 0.4313], ["Ga", 0.6667, 0.1667, 0.4313], ["Ga", 0.8333, 0.5, 0.4313], ["Ga", 0.0, 0.8333, 0.4313], ["Ga", 1.0, 0.3333, 0.4313], ["N", 0.0, 0.5, 0.4177], ["N", 0.1667, 0.8333, 0.4177], ["N", 0.0, 0.0, 0.4177], ["N", 0.1667, 0.3333, 0.4177], ["N", 0.3333, 0.6667, 0.4177], ["N", 0.3333, 0.1667, 0.4177], ["N", 0.5, 0.5, 0.4177], ["N", 0.6667, 0.8333, 0.4177], ["N", 0.5, 0.0, 0.4177], ["N", 0.6667, 0.3333, 0.4177], ["N", 0.8333, 0.6667, 0.4177], ["N", 0.8333, 0.1667, 0.4177], ["Ga", 0.0, 0.5, 0.376], ["Ga", 0.1667, 0.8333, 0.376], ["Ga", 0.0, 0.0, 0.376], ["Ga", 0.1667, 0.3333, 0.376], ["Ga", 0.3333, 0.6667, 0.376], ["Ga", 0.3333, 0.1667, 0.376], ["Ga", 0.5, 0.5, 0.376], ["Ga", 0.6667, 0.8333, 0.376], ["Ga", 0.5, 0.0, 0.376], ["Ga", 0.6667, 0.3333, 0.376], ["Ga", 0.8333, 0.6667, 0.376], ["Ga", 0.8333, 0.1667, 0.376], ["N", 0.1667, 0.6667, 0.3624], ["N", 0.3333, 1.0, 0.3624], ["N", 0.1667, 0.1667, 0.3624], ["N", 0.3333, 0.5, 0.3624], ["N", 0.5, 0.8333, 0.3624], ["N", 0.5, 0.3333, 0.3624], ["N", 0.6667, 0.6667, 0.3624], ["N", 0.8333, 1.0, 0.3624], ["N", 0.6667, 0.1667, 0.3624], ["N", 0.8333, 0.5, 0.3624], ["N", 0.0, 0.8333, 0.3624], ["N", 1.0, 0.3333, 0.3624], ["H", 0.3333, 1.0, 0.3407], ["H", 0.1667, 0.1667, 0.3407], ["H", 0.3333, 0.5, 0.3407], ["H", 0.5, 0.8333, 0.3407], ["H", 0.6667, 0.6667, 0.3407], ["H", 0.6667, 0.1667, 0.3407], ["H", 0.8333, 0.5, 0.3407], ["H", 0.0, 0.8333, 0.3407], ["H", 1.0, 0.3333, 0.3407], ["Ga", 0.9968, 0.5003, 0.0015], ["Ga", 0.1691, 0.8319, 0.0008], ["Ga", 0.0038, 0.0019, 0.9989], ["Ga", 0.1669, 0.3353, 0.0044], ["Ga", 0.3333, 0.6645, 0.0014], ["Ga", 0.3344, 0.1638, 0.9979], ["Ga", 0.4978, 0.4981, 0.0009], ["Ga", 0.6648, 0.8275, 0.9994], ["Ga", 0.4996, 0.0012, 0.9985], ["Ga", 0.6652, 0.3322, 0.0013], ["Ga", 0.8294, 0.6657, 0.0003], ["Ga", 0.8377, 0.1669, 1.0], ["N", 0.1659, 0.6643, 0.0144], ["N", 0.3343, 0.9988, 0.0136], ["N", 0.1695, 0.1658, 0.0137], ["N", 0.3352, 0.5013, 0.0154], ["N", 0.5008, 0.8348, 0.0123], ["N", 0.4981, 0.3312, 0.0133], ["N", 0.6646, 0.6643, 0.0143], ["N", 0.8332, 0.996, 0.0126], ["N", 0.669, 0.166, 0.0128], ["N", 0.8302, 0.4998, 0.0141], ["N", 0.9996, 0.8326, 0.0121], ["N", 0.997, 0.3347, 0.0148], ["Ga", 0.1667, 0.6664, 0.0557], ["Ga", 0.3341, 0.0004, 0.055], ["Ga", 0.1676, 0.1655, 0.0553], ["Ga", 0.3344, 0.5008, 0.0564], ["Ga", 0.5006, 0.8342, 0.0548], ["Ga", 0.4991, 0.3327, 0.0551], ["Ga", 0.6664, 0.6665, 0.0556], ["Ga", 0.8335, 0.9992, 0.0548], ["Ga", 0.667, 0.1662, 0.055], ["Ga", 0.8328, 0.5001, 0.0557], ["Ga", 1.0, 0.8335, 0.0548], ["Ga", 0.9988, 0.3334, 0.0561], ["N", 0.0, 0.5, 0.0689], ["N", 0.1667, 0.8333, 0.0689], ["N", 0.0, 0.0, 0.0689], ["N", 0.1667, 0.3333, 0.0689], ["N", 0.3333, 0.6667, 0.0689], ["N", 0.3333, 0.1667, 0.0689], ["N", 0.5, 0.5, 0.0689], ["N", 0.6667, 0.8333, 0.0689], ["N", 0.5, 0.0, 0.0689], ["N", 0.6667, 0.3333, 0.0689], ["N", 0.8333, 0.6667, 0.0689], ["N", 0.8333, 0.1667, 0.0689], ["Ga", 0.0, 0.5, 0.1105], ["Ga", 0.1667, 0.8333, 0.1105], ["Ga", 0.0, 0.0, 0.1105], ["Ga", 0.1667, 0.3333, 0.1105], ["Ga", 0.3333, 0.6667, 0.1105], ["Ga", 0.3333, 0.1667, 0.1105], ["Ga", 0.5, 0.5, 0.1105], ["Ga", 0.6667, 0.8333, 0.1105], ["Ga", 0.5, 0.0, 0.1105], ["Ga", 0.6667, 0.3333, 0.1105], ["Ga", 0.8333, 0.6667, 0.1105], ["Ga", 0.8333, 0.1667, 0.1105], ["N", 0.1667, 0.6667, 0.1242], ["N", 0.3333, 1.0, 0.1242], ["N", 0.1667, 0.1667, 0.1242], ["N", 0.3333, 0.5, 0.1242], ["N", 0.5, 0.8333, 0.1242], ["N", 0.5, 0.3333, 0.1242], ["N", 0.6667, 0.6667, 0.1242], ["N", 0.8333, 1.0, 0.1242], ["N", 0.6667, 0.1667, 0.1242], ["N", 0.8333, 0.5, 0.1242], ["N", 0.0, 0.8333, 0.1242], ["N", 1.0, 0.3333, 0.1242], ["Ga", 0.1667, 0.6667, 0.1658], ["Ga", 0.3333, 1.0, 0.1658], ["Ga", 0.1667, 0.1667, 0.1658], ["Ga", 0.3333, 0.5, 0.1658], ["Ga", 0.5, 0.8333, 0.1658], ["Ga", 0.5, 0.3333, 0.1658], ["Ga", 0.6667, 0.6667, 0.1658], ["Ga", 0.8333, 1.0, 0.1658], ["Ga", 0.6667, 0.1667, 0.1658], ["Ga", 0.8333, 0.5, 0.1658], ["Ga", 0.0, 0.8333, 0.1658], ["Ga", 1.0, 0.3333, 0.1658], ["N", 0.0, 0.5, 0.1794], ["N", 0.1667, 0.8333, 0.1794], ["N", 0.0, 0.0, 0.1794], ["N", 0.1667, 0.3333, 0.1794], ["N", 0.3333, 0.6667, 0.1794], ["N", 0.3333, 0.1667, 0.1794], ["N", 0.5, 0.5, 0.1794], ["N", 0.6667, 0.8333, 0.1794], ["N", 0.5, 0.0, 0.1794], ["N", 0.6667, 0.3333, 0.1794], ["N", 0.8333, 0.6667, 0.1794], ["N", 0.8333, 0.1667, 0.1794], ["Ga", 0.0, 0.5, 0.2211], ["Ga", 0.1667, 0.8333, 0.2211], ["Ga", 0.0, 0.0, 0.2211], ["Ga", 0.1667, 0.3333, 0.2211], ["Ga", 0.3333, 0.6667, 0.2211], ["Ga", 0.3333, 0.1667, 0.2211], ["Ga", 0.5, 0.5, 0.2211], ["Ga", 0.6667, 0.8333, 0.2211], ["Ga", 0.5, 0.0, 0.2211], ["Ga", 0.6667, 0.3333, 0.2211], ["Ga", 0.8333, 0.6667, 0.2211], ["Ga", 0.8333, 0.1667, 0.2211], ["N", 0.1667, 0.6667, 0.2347], ["N", 0.3333, 1.0, 0.2347], ["N", 0.1667, 0.1667, 0.2347], ["N", 0.3333, 0.5, 0.2347], ["N", 0.5, 0.8333, 0.2347], ["N", 0.5, 0.3333, 0.2347], ["N", 0.6667, 0.6667, 0.2347], ["N", 0.8333, 1.0, 0.2347], ["N", 0.6667, 0.1667, 0.2347], ["N", 0.8333, 0.5, 0.2347], ["N", 0.0, 0.8333, 0.2347], ["N", 1.0, 0.3333, 0.2347], ["H", 0.3333, 1.0, 0.2564], ["H", 0.1667, 0.1667, 0.2564], ["H", 0.3333, 0.5, 0.2564], ["H", 0.5, 0.8333, 0.2564], ["H", 0.6667, 0.6667, 0.2564], ["H", 0.6667, 0.1667, 0.2564], ["H", 0.8333, 0.5, 0.2564], ["H", 0.0, 0.8333, 0.2564], ["H", 1.0, 0.3333, 0.2564], ["O", 0.407, 0.9083, 0.7826], ["O", 0.0847, 0.9168, 0.7615], ["O", 0.1634, 0.735, 0.7312], ["Ti", 0.5069, 0.8446, 0.6614], ["O", 0.8966, 0.4886, 0.909], ["O", 0.1819, 0.8164, 0.9617], ["Ti", 0.3235, 0.9717, 0.655], ["Ti", 0.0356, 0.1847, 0.9434], ["O", 0.9581, 0.4552, 0.7458], ["Ti", 0.3222, 0.5188, 0.659], ["Ti", 0.0318, 0.08, 0.7532], ["O", 0.4077, 0.1622, 0.9048], ["Nd", 0.6867, 0.9939, 0.927], ["Nd", 0.8488, 0.3678, 0.8206], ["O", 0.3096, 0.642, 0.9618], ["O", 0.9737, 0.2046, 0.7426], ["O", 0.965, 0.8029, 0.9028], ["Ti", 0.2991, 0.4794, 0.9384], ["Ti", 0.9848, 0.6289, 0.7518], ["Ti", 0.6472, 0.4538, 0.7659], ["O", 0.2148, 0.968, 0.6837], ["O", 0.8919, 0.9744, 0.7833], ["O", 0.2157, 0.9328, 0.8318], ["Nd", 0.2306, 0.7511, 0.8171], ["O", 0.3255, 0.3847, 0.8659], ["Ti", 0.7889, 0.5133, 0.8778], ["O", 0.038, 0.0342, 0.9589], ["O", 0.8984, 0.3862, 0.685], ["O", 0.8461, 0.1778, 0.6362], ["O", 0.8759, 0.1652, 0.9614], ["O", 0.4861, 0.9768, 0.6356], ["Ti", 0.473, 0.6212, 0.7947], ["O", 0.6647, 0.5889, 0.691], ["Nd", 0.0843, 0.0194, 0.8183], ["O", 0.4837, 0.3816, 0.73], ["O", 0.506, 0.5361, 0.6358], ["O", 0.0799, 0.22, 0.8376], ["O", 0.6299, 0.2764, 0.7517], ["O", 0.1792, 0.3524, 0.6369], ["O", 0.9966, 0.4865, 0.6351], ["O", 0.7313, 0.4488, 0.7967], ["O", 0.6544, 0.7974, 0.9599], ["O", 0.3538, 0.0187, 0.7348], ["O", 0.1597, 0.0969, 0.8811], ["O", 0.1587, 0.2003, 0.7781], ["Ti", 0.1594, 0.6524, 0.9443], ["Ti", 0.8014, 0.7476, 0.7133], ["Nd", 0.4869, 0.7088, 0.8698], ["O", 0.7558, 0.649, 0.8615], ["O", 0.4834, 0.8764, 0.8343], ["O", 0.6691, 0.3385, 0.9602], ["Ti", 0.4738, 0.5307, 0.7134], ["O", 0.3599, 0.8411, 0.6812], ["Nd", 0.152, 0.4114, 0.7627], ["O", 0.9738, 0.7589, 0.7095], ["O", 0.1592, 0.3492, 0.9659], ["O", 0.9401, 0.1176, 0.9094], ["O", 0.047, 0.3676, 0.8726], ["O", 0.7928, 0.1415, 0.862], ["O", 0.1043, 0.4471, 0.8126], ["O", 0.3579, 0.1476, 0.9597], ["Ti", 0.8313, 0.0149, 0.661], ["Ti", 0.8425, 0.8122, 0.8813], ["O", 0.6918, 0.3558, 0.8597], ["O", 0.6541, 0.9848, 0.7563], ["Ti", 0.568, 0.9613, 0.7999], ["O", 0.3401, 0.6428, 0.7769], ["O", 0.3834, 0.5592, 0.8277], ["O", 0.2371, 0.6153, 0.8624], ["O", 0.9819, 0.0205, 0.6378], ["Nd", 0.7893, 0.2239, 0.7223], ["O", 0.6659, 0.8426, 0.6355], ["Ti", 0.733, 0.877, 0.7612], ["O", 0.18, 0.826, 0.6357], ["Ti", 0.5245, 0.1778, 0.9387], ["O", 0.5162, 0.4956, 0.781], ["O", 0.524, 0.0298, 0.959], ["O", 0.3305, 0.1293, 0.6371], ["Ti", 0.0821, 0.5466, 0.8851], ["O", 0.0304, 0.6484, 0.7876], ["O", 0.9829, 0.5329, 0.962], ["Nd", 0.5514, 0.0906, 0.8646], ["O", 0.5682, 0.19, 0.698], ["O", 0.6533, 0.1379, 0.8133], ["O", 0.4881, 0.6773, 0.6796], ["O", 0.1473, 0.0935, 0.7209], ["O", 0.3558, 0.4033, 0.6831], ["Ti", 0.4838, 0.2082, 0.7267], ["O", 0.335, 0.5446, 0.7281], ["Ti", 0.1625, 0.9303, 0.7281], ["Ti", 0.9859, 0.3444, 0.6592], ["O", 0.4541, 0.5843, 0.9151], ["O", 0.1642, 0.5032, 0.9204], ["O", 0.699, 0.789, 0.9053], ["O", 0.4809, 0.508, 0.9616], ["O", 0.1666, 0.5012, 0.6771], ["O", 0.5196, 0.9033, 0.8922], ["O", 0.3553, 0.6771, 0.6351], ["Ti", 0.1902, 0.4152, 0.8436], ["O", 0.8068, 0.8425, 0.6784], ["O", 0.6445, 0.1751, 0.9131], ["O", 0.8002, 0.6557, 0.6361], ["O", 0.8624, 0.9188, 0.7312], ["O", 0.164, 0.7244, 0.9096], ["O", 0.6618, 0.9799, 0.6804], ["Ti", 0.6235, 0.6439, 0.9371], ["O", 0.9592, 0.1689, 0.6814], ["O", 0.9631, 0.5621, 0.8581], ["O", 0.7928, 0.6415, 0.9608], ["O", 0.6205, 0.7103, 0.7363], ["O", 0.6206, 0.8037, 0.7961], ["O", 0.8987, 0.9603, 0.8566], ["Nd", 0.0803, 0.6616, 0.6773], ["Ti", 0.3037, 0.2519, 0.8909], ["Ti", 0.8043, 0.4993, 0.9409], ["O", 0.2289, 0.2923, 0.9225], ["Nd", 0.4017, 0.811, 0.7363], ["O", 0.7952, 0.6036, 0.7471], ["Ti", 0.67, 0.6722, 0.6565], ["Nd", 0.1723, 0.9548, 0.923], ["O", 0.6866, 0.5207, 0.9147], ["Ti", 0.9503, 0.1498, 0.8688], ["Nd", 0.1788, 0.1658, 0.6728]]}, "structure_after_r2scan": {"lattice_angstrom": [[9.567, 5.524, 0.0], [-9.567, 5.524, 0.0], [0.0, 0.0, 46.989]], "sites_fractional": [["Ga", 0.0026, 0.499, 0.5974], ["Ga", 0.1656, 0.8297, 0.5969], ["Ga", 0.9975, 0.0011, 0.5997], ["Ga", 0.1688, 0.3342, 0.5977], ["Ga", 0.3353, 0.668, 0.597], ["Ga", 0.3314, 0.1611, 0.5984], ["Ga", 0.5005, 0.5058, 0.5979], ["Ga", 0.6658, 0.8338, 0.5964], ["Ga", 0.4982, 0.996, 0.597], ["Ga", 0.6674, 0.3345, 0.5913], ["Ga", 0.8303, 0.6675, 0.5981], ["Ga", 0.8366, 0.1678, 0.5978], ["N", 0.1668, 0.6653, 0.5832], ["N", 0.3328, 0.9978, 0.5832], ["N", 0.1675, 0.1656, 0.5846], ["N", 0.3332, 0.4999, 0.5831], ["N", 0.5007, 0.8339, 0.5825], ["N", 0.4981, 0.3333, 0.585], ["N", 0.6667, 0.6678, 0.5827], ["N", 0.8332, 0.0009, 0.5835], ["N", 0.6665, 0.1661, 0.5842], ["N", 0.8349, 0.5019, 0.5838], ["N", 0.9993, 0.834, 0.585], ["N", 0.0017, 0.3328, 0.5833], ["Ga", 0.1672, 0.6667, 0.542], ["Ga", 0.3331, 0.9995, 0.542], ["Ga", 0.1661, 0.1663, 0.5428], ["Ga", 0.3329, 0.5, 0.5421], ["Ga", 0.5001, 0.8329, 0.5417], ["Ga", 0.4977, 0.3335, 0.542], ["Ga", 0.6666, 0.6671, 0.5419], ["Ga", 0.8337, 0.9999, 0.5423], ["Ga", 0.6668, 0.1648, 0.5416], ["Ga", 0.8355, 0.5023, 0.5416], ["Ga", 0.9999, 0.8342, 0.5428], ["Ga", 0.0008, 0.3333, 0.5422], ["N", 0.0, 0.5, 0.5282], ["N", 0.1667, 0.8333, 0.5282], ["N", 0.0, 0.0, 0.5282], ["N", 0.1667, 0.3333, 0.5282], ["N", 0.3333, 0.6667, 0.5282], ["N", 0.3333, 0.1667, 0.5282], ["N", 0.5, 0.5, 0.5282], ["N", 0.6667, 0.8333, 0.5282], ["N", 0.5, 0.0, 0.5282], ["N", 0.6667, 0.3333, 0.5282], ["N", 0.8333, 0.6667, 0.5282], ["N", 0.8333, 0.1667, 0.5282], ["Ga", 0.0, 0.5, 0.4866], ["Ga", 0.1667, 0.8333, 0.4866], ["Ga", 0.0, 0.0, 0.4866], ["Ga", 0.1667, 0.3333, 0.4866], ["Ga", 0.3333, 0.6667, 0.4866], ["Ga", 0.3333, 0.1667, 0.4866], ["Ga", 0.5, 0.5, 0.4866], ["Ga", 0.6667, 0.8333, 0.4866], ["Ga", 0.5, 0.0, 0.4866], ["Ga", 0.6667, 0.3333, 0.4866], ["Ga", 0.8333, 0.6667, 0.4866], ["Ga", 0.8333, 0.1667, 0.4866], ["N", 0.1667, 0.6667, 0.4729], ["N", 0.3333, 1.0, 0.4729], ["N", 0.1667, 0.1667, 0.4729], ["N", 0.3333, 0.5, 0.4729], ["N", 0.5, 0.8333, 0.4729], ["N", 0.5, 0.3333, 0.4729], ["N", 0.6667, 0.6667, 0.4729], ["N", 0.8333, 1.0, 0.4729], ["N", 0.6667, 0.1667, 0.4729], ["N", 0.8333, 0.5, 0.4729], ["N", 0.0, 0.8333, 0.4729], ["N", 1.0, 0.3333, 0.4729], ["Ga", 0.1667, 0.6667, 0.4313], ["Ga", 0.3333, 1.0, 0.4313], ["Ga", 0.1667, 0.1667, 0.4313], ["Ga", 0.3333, 0.5, 0.4313], ["Ga", 0.5, 0.8333, 0.4313], ["Ga", 0.5, 0.3333, 0.4313], ["Ga", 0.6667, 0.6667, 0.4313], ["Ga", 0.8333, 1.0, 0.4313], ["Ga", 0.6667, 0.1667, 0.4313], ["Ga", 0.8333, 0.5, 0.4313], ["Ga", 0.0, 0.8333, 0.4313], ["Ga", 1.0, 0.3333, 0.4313], ["N", 0.0, 0.5, 0.4177], ["N", 0.1667, 0.8333, 0.4177], ["N", 0.0, 0.0, 0.4177], ["N", 0.1667, 0.3333, 0.4177], ["N", 0.3333, 0.6667, 0.4177], ["N", 0.3333, 0.1667, 0.4177], ["N", 0.5, 0.5, 0.4177], ["N", 0.6667, 0.8333, 0.4177], ["N", 0.5, 0.0, 0.4177], ["N", 0.6667, 0.3333, 0.4177], ["N", 0.8333, 0.6667, 0.4177], ["N", 0.8333, 0.1667, 0.4177], ["Ga", 0.0, 0.5, 0.376], ["Ga", 0.1667, 0.8333, 0.376], ["Ga", 0.0, 0.0, 0.376], ["Ga", 0.1667, 0.3333, 0.376], ["Ga", 0.3333, 0.6667, 0.376], ["Ga", 0.3333, 0.1667, 0.376], ["Ga", 0.5, 0.5, 0.376], ["Ga", 0.6667, 0.8333, 0.376], ["Ga", 0.5, 0.0, 0.376], ["Ga", 0.6667, 0.3333, 0.376], ["Ga", 0.8333, 0.6667, 0.376], ["Ga", 0.8333, 0.1667, 0.376], ["N", 0.1667, 0.6667, 0.3624], ["N", 0.3333, 1.0, 0.3624], ["N", 0.1667, 0.1667, 0.3624], ["N", 0.3333, 0.5, 0.3624], ["N", 0.5, 0.8333, 0.3624], ["N", 0.5, 0.3333, 0.3624], ["N", 0.6667, 0.6667, 0.3624], ["N", 0.8333, 1.0, 0.3624], ["N", 0.6667, 0.1667, 0.3624], ["N", 0.8333, 0.5, 0.3624], ["N", 0.0, 0.8333, 0.3624], ["N", 1.0, 0.3333, 0.3624], ["H", 0.3333, 1.0, 0.3407], ["H", 0.1667, 0.1667, 0.3407], ["H", 0.3333, 0.5, 0.3407], ["H", 0.5, 0.8333, 0.3407], ["H", 0.6667, 0.6667, 0.3407], ["H", 0.6667, 0.1667, 0.3407], ["H", 0.8333, 0.5, 0.3407], ["H", 0.0, 0.8333, 0.3407], ["H", 1.0, 0.3333, 0.3407], ["Ga", 0.9969, 0.502, 0.0011], ["Ga", 0.1697, 0.8336, 0.0006], ["Ga", 0.0052, 0.0038, 0.9981], ["Ga", 0.1672, 0.3365, 0.0038], ["Ga", 0.3326, 0.6659, 0.0011], ["Ga", 0.3357, 0.1646, 0.9971], ["Ga", 0.498, 0.5004, 0.0001], ["Ga", 0.6659, 0.8294, 0.9987], ["Ga", 0.5012, 0.0022, 0.998], ["Ga", 0.6659, 0.3338, 0.0008], ["Ga", 0.8296, 0.6668, 1.0], ["Ga", 0.8384, 0.1678, 0.9997], ["N", 0.1659, 0.6657, 0.0146], ["N", 0.3361, 0.0002, 0.0135], ["N", 0.1707, 0.1674, 0.0133], ["N", 0.3354, 0.5026, 0.0151], ["N", 0.5015, 0.8355, 0.0123], ["N", 0.4986, 0.3332, 0.0129], ["N", 0.6646, 0.6658, 0.0141], ["N", 0.8347, 0.9972, 0.0125], ["N", 0.6699, 0.1676, 0.0127], ["N", 0.8302, 0.501, 0.0141], ["N", 0.0, 0.8343, 0.012], ["N", 0.9976, 0.3361, 0.0147], ["Ga", 0.1666, 0.6665, 0.0556], ["Ga", 0.3344, 0.0006, 0.0548], ["Ga", 0.1678, 0.1658, 0.0549], ["Ga", 0.3343, 0.5009, 0.056], ["Ga", 0.5007, 0.8344, 0.0545], ["Ga", 0.499, 0.333, 0.0547], ["Ga", 0.6662, 0.6667, 0.0552], ["Ga", 0.8337, 0.9992, 0.0545], ["Ga", 0.6671, 0.1665, 0.0547], ["Ga", 0.8327, 0.5002, 0.0555], ["Ga", 0.9999, 0.8338, 0.0545], ["Ga", 0.9989, 0.3337, 0.0558], ["N", 0.0, 0.5, 0.0689], ["N", 0.1667, 0.8333, 0.0689], ["N", 0.0, 0.0, 0.0689], ["N", 0.1667, 0.3333, 0.0689], ["N", 0.3333, 0.6667, 0.0689], ["N", 0.3333, 0.1667, 0.0689], ["N", 0.5, 0.5, 0.0689], ["N", 0.6667, 0.8333, 0.0689], ["N", 0.5, 0.0, 0.0689], ["N", 0.6667, 0.3333, 0.0689], ["N", 0.8333, 0.6667, 0.0689], ["N", 0.8333, 0.1667, 0.0689], ["Ga", 0.0, 0.5, 0.1105], ["Ga", 0.1667, 0.8333, 0.1105], ["Ga", 0.0, 0.0, 0.1105], ["Ga", 0.1667, 0.3333, 0.1105], ["Ga", 0.3333, 0.6667, 0.1105], ["Ga", 0.3333, 0.1667, 0.1105], ["Ga", 0.5, 0.5, 0.1105], ["Ga", 0.6667, 0.8333, 0.1105], ["Ga", 0.5, 0.0, 0.1105], ["Ga", 0.6667, 0.3333, 0.1105], ["Ga", 0.8333, 0.6667, 0.1105], ["Ga", 0.8333, 0.1667, 0.1105], ["N", 0.1667, 0.6667, 0.1242], ["N", 0.3333, 1.0, 0.1242], ["N", 0.1667, 0.1667, 0.1242], ["N", 0.3333, 0.5, 0.1242], ["N", 0.5, 0.8333, 0.1242], ["N", 0.5, 0.3333, 0.1242], ["N", 0.6667, 0.6667, 0.1242], ["N", 0.8333, 1.0, 0.1242], ["N", 0.6667, 0.1667, 0.1242], ["N", 0.8333, 0.5, 0.1242], ["N", 0.0, 0.8333, 0.1242], ["N", 1.0, 0.3333, 0.1242], ["Ga", 0.1667, 0.6667, 0.1658], ["Ga", 0.3333, 1.0, 0.1658], ["Ga", 0.1667, 0.1667, 0.1658], ["Ga", 0.3333, 0.5, 0.1658], ["Ga", 0.5, 0.8333, 0.1658], ["Ga", 0.5, 0.3333, 0.1658], ["Ga", 0.6667, 0.6667, 0.1658], ["Ga", 0.8333, 1.0, 0.1658], ["Ga", 0.6667, 0.1667, 0.1658], ["Ga", 0.8333, 0.5, 0.1658], ["Ga", 0.0, 0.8333, 0.1658], ["Ga", 1.0, 0.3333, 0.1658], ["N", 0.0, 0.5, 0.1794], ["N", 0.1667, 0.8333, 0.1794], ["N", 0.0, 0.0, 0.1794], ["N", 0.1667, 0.3333, 0.1794], ["N", 0.3333, 0.6667, 0.1794], ["N", 0.3333, 0.1667, 0.1794], ["N", 0.5, 0.5, 0.1794], ["N", 0.6667, 0.8333, 0.1794], ["N", 0.5, 0.0, 0.1794], ["N", 0.6667, 0.3333, 0.1794], ["N", 0.8333, 0.6667, 0.1794], ["N", 0.8333, 0.1667, 0.1794], ["Ga", 0.0, 0.5, 0.2211], ["Ga", 0.1667, 0.8333, 0.2211], ["Ga", 0.0, 0.0, 0.2211], ["Ga", 0.1667, 0.3333, 0.2211], ["Ga", 0.3333, 0.6667, 0.2211], ["Ga", 0.3333, 0.1667, 0.2211], ["Ga", 0.5, 0.5, 0.2211], ["Ga", 0.6667, 0.8333, 0.2211], ["Ga", 0.5, 0.0, 0.2211], ["Ga", 0.6667, 0.3333, 0.2211], ["Ga", 0.8333, 0.6667, 0.2211], ["Ga", 0.8333, 0.1667, 0.2211], ["N", 0.1667, 0.6667, 0.2347], ["N", 0.3333, 1.0, 0.2347], ["N", 0.1667, 0.1667, 0.2347], ["N", 0.3333, 0.5, 0.2347], ["N", 0.5, 0.8333, 0.2347], ["N", 0.5, 0.3333, 0.2347], ["N", 0.6667, 0.6667, 0.2347], ["N", 0.8333, 1.0, 0.2347], ["N", 0.6667, 0.1667, 0.2347], ["N", 0.8333, 0.5, 0.2347], ["N", 0.0, 0.8333, 0.2347], ["N", 1.0, 0.3333, 0.2347], ["H", 0.3333, 1.0, 0.2564], ["H", 0.1667, 0.1667, 0.2564], ["H", 0.3333, 0.5, 0.2564], ["H", 0.5, 0.8333, 0.2564], ["H", 0.6667, 0.6667, 0.2564], ["H", 0.6667, 0.1667, 0.2564], ["H", 0.8333, 0.5, 0.2564], ["H", 0.0, 0.8333, 0.2564], ["H", 1.0, 0.3333, 0.2564], ["O", 0.4021, 0.9073, 0.7832], ["O", 0.0902, 0.9298, 0.7619], ["O", 0.1651, 0.7366, 0.7304], ["Ti", 0.5055, 0.8426, 0.6618], ["O", 0.9011, 0.5007, 0.909], ["O", 0.1809, 0.8197, 0.9619], ["Ti", 0.3202, 0.9695, 0.6552], ["Ti", 0.0376, 0.1872, 0.9428], ["O", 0.9566, 0.4534, 0.7461], ["Ti", 0.3242, 0.5151, 0.6591], ["Ti", 0.0307, 0.0888, 0.7514], ["O", 0.4115, 0.1565, 0.9042], ["Nd", 0.6933, 0.9971, 0.9271], ["Nd", 0.8517, 0.3654, 0.8228], ["O", 0.3056, 0.6441, 0.962], ["O", 0.9712, 0.2094, 0.741], ["O", 0.9642, 0.8148, 0.9057], ["Ti", 0.3011, 0.4856, 0.938], ["Ti", 0.9866, 0.6305, 0.7511], ["Ti", 0.6527, 0.4582, 0.7679], ["O", 0.213, 0.9667, 0.6839], ["O", 0.8894, 0.9834, 0.7822], ["O", 0.1942, 0.9256, 0.8303], ["Nd", 0.23, 0.7577, 0.8172], ["O", 0.3286, 0.3825, 0.8658], ["Ti", 0.7954, 0.5199, 0.8772], ["O", 0.0446, 0.0389, 0.9584], ["O", 0.8993, 0.3879, 0.6858], ["O", 0.8475, 0.178, 0.6366], ["O", 0.877, 0.1626, 0.9615], ["O", 0.4829, 0.9751, 0.6359], ["Ti", 0.4746, 0.6279, 0.7949], ["O", 0.6619, 0.5883, 0.692], ["Nd", 0.0765, 0.0242, 0.8144], ["O", 0.4851, 0.3862, 0.7319], ["O", 0.5037, 0.5337, 0.6362], ["O", 0.0903, 0.2231, 0.8379], ["O", 0.6322, 0.2805, 0.7528], ["O", 0.1831, 0.3492, 0.6371], ["O", 0.9985, 0.4891, 0.6358], ["O", 0.7433, 0.4539, 0.7975], ["O", 0.6585, 0.8056, 0.9593], ["O", 0.3557, 0.0222, 0.7351], ["O", 0.1586, 0.0996, 0.885], ["O", 0.1544, 0.2095, 0.7772], ["Ti", 0.1557, 0.6551, 0.9439], ["Ti", 0.8024, 0.745, 0.714], ["Nd", 0.4865, 0.721, 0.8703], ["O", 0.7672, 0.6585, 0.8619], ["O", 0.4833, 0.8858, 0.8355], ["O", 0.6687, 0.3402, 0.9602], ["Ti", 0.4699, 0.5296, 0.7142], ["O", 0.3576, 0.8384, 0.6817], ["Nd", 0.1451, 0.4162, 0.7626], ["O", 0.9718, 0.7524, 0.7096], ["O", 0.1581, 0.3509, 0.9655], ["O", 0.9373, 0.1236, 0.9091], ["O", 0.0571, 0.375, 0.8722], ["O", 0.805, 0.159, 0.8595], ["O", 0.1033, 0.4444, 0.8125], ["O", 0.3608, 0.1463, 0.9592], ["Ti", 0.8322, 0.0155, 0.6616], ["Ti", 0.8494, 0.8222, 0.8815], ["O", 0.6946, 0.3586, 0.8604], ["O", 0.6484, 0.9897, 0.7542], ["Ti", 0.5644, 0.9659, 0.8006], ["O", 0.3372, 0.6423, 0.7772], ["O", 0.3887, 0.5704, 0.8287], ["O", 0.2421, 0.6278, 0.8625], ["O", 0.985, 0.0199, 0.6382], ["Nd", 0.7873, 0.2353, 0.7234], ["O", 0.6644, 0.8397, 0.6358], ["Ti", 0.7291, 0.8834, 0.7598], ["O", 0.1765, 0.8219, 0.6363], ["Ti", 0.5301, 0.1764, 0.938], ["O", 0.526, 0.5045, 0.7835], ["O", 0.5322, 0.0299, 0.9588], ["O", 0.3251, 0.1268, 0.6373], ["Ti", 0.0877, 0.5527, 0.8847], ["O", 0.0425, 0.6568, 0.786], ["O", 0.9811, 0.5354, 0.9622], ["Nd", 0.5663, 0.1, 0.8649], ["O", 0.5741, 0.1988, 0.6994], ["O", 0.6519, 0.1432, 0.8137], ["O", 0.4869, 0.6751, 0.6799], ["O", 0.1487, 0.0976, 0.7198], ["O", 0.3528, 0.3995, 0.684], ["Ti", 0.4856, 0.2134, 0.7278], ["O", 0.3303, 0.544, 0.7287], ["Ti", 0.1658, 0.9363, 0.7283], ["Ti", 0.9876, 0.3467, 0.6603], ["O", 0.4547, 0.594, 0.9147], ["O", 0.1639, 0.5094, 0.9202], ["O", 0.6985, 0.7949, 0.9043], ["O", 0.4805, 0.515, 0.9611], ["O", 0.167, 0.4995, 0.6771], ["O", 0.5275, 0.9148, 0.893], ["O", 0.3554, 0.676, 0.6355], ["Ti", 0.1972, 0.42, 0.843], ["O", 0.8058, 0.8404, 0.6787], ["O", 0.657, 0.1837, 0.9135], ["O", 0.7976, 0.6546, 0.6363], ["O", 0.8635, 0.9181, 0.7312], ["O", 0.1667, 0.7337, 0.9095], ["O", 0.6621, 0.9794, 0.6799], ["Ti", 0.6247, 0.6507, 0.9358], ["O", 0.9635, 0.1692, 0.6811], ["O", 0.9651, 0.5618, 0.8575], ["O", 0.7908, 0.6437, 0.9609], ["O", 0.6157, 0.7141, 0.7374], ["O", 0.6181, 0.8137, 0.7958], ["O", 0.9045, 0.9688, 0.8562], ["Nd", 0.0908, 0.6651, 0.678], ["Ti", 0.3092, 0.2544, 0.8915], ["Ti", 0.8015, 0.5031, 0.9404], ["O", 0.2358, 0.3026, 0.9226], ["Nd", 0.3987, 0.8082, 0.7378], ["O", 0.7971, 0.6085, 0.7481], ["Ti", 0.6702, 0.6723, 0.6573], ["Nd", 0.1814, 0.9577, 0.9227], ["O", 0.6844, 0.5257, 0.9148], ["Ti", 0.9576, 0.1568, 0.8682], ["Nd", 0.1764, 0.1631, 0.6717]]}, "definitions": "The barrier for holes is the channel's valence edge less the insulator's, and that for electrons is the insulator's conduction edge less the channel's. By our own rule, the glass's valence edge passes over one filled level for every 20 anions, which in oxides usually puts it 0.2 to 0.7 eV under the highest, and with nitrogen can put it further. Its conduction edge passes over up to as many empty levels that are spread over fewer than ten atoms.", "run_times": ["r²SCAN and HSE06 on the channel's crystal in our DFT code (4 atoms): 11 s on 16 vCPUs (Intel Xeon).", "melt, quench and vibrations of the glass with PET-MAD, 6 runs (97 atoms): 1,453 to 2,332 s each on 4 vCPUs (AMD EPYC).", "r²SCAN relaxation of the glass in our DFT code, 6 runs (97 atoms): 340 to 1,098 s each on 16 vCPUs (Intel Xeon).", "levels of the glass in our DFT code, once with HSE06 and twice with dielectric-dependent PBE0, 6 runs (97 atoms): 421 to 901 s each on 16 vCPUs (Intel Xeon).", "melt and quench of the insulator on the channel with PET-MAD, 10 runs (291 atoms): 588 to 1,974 s each on 16 vCPUs (AMD EPYC, Intel Xeon).", "r²SCAN relaxation of the stack in our DFT code, 10 runs (381 atoms): 608 to 1,703 s each on 16 vCPUs (Intel Xeon)."]}